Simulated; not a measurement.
{"formula": "Ti2Ir3Zn2", "space_group": "C2/m", "property": "Bader charges", "method": {"name": "r²SCAN, with Bader's analysis of the density", "program": "our DFT code", "known_error": "In our tests on over 100 crystals, our DFT code's and VASP's mean charges of an element differed by 0.01 e in the median, and by about 0.3 e at most, in perchlorates, where our DFT code's match a calculation with all the electrons."}, "notes": ["Sites are numbered by element in the order of the structure's list, and are given only where an element's atoms differ by 0.05 e or more.", "A Bader charge is not an oxidation state: in a salt it's usually smaller, and in an alloy it also counts how the atoms share the space.", "Our own script averages the atoms' charges, and gives any maximum of the density on a bond between two like atoms of a non-metal or metalloid to those atoms.", "Electrons between the atoms, as in an electride, count as an atom's unless the density has a maximum there.", "The values leave out spin–orbit coupling."], "values": {"mean_charges_e": {"Ti": 1.58, "Ir": -1.23, "Zn": 0.26}, "charges_of_unlike_sites_e": {"Ir1": -1.05, "Ir2": -1.32}, "mean_basin_volumes_Å3": {"Ti": 8.9, "Ir": 20.4, "Zn": 12.5}}, "structure": {"cell": {"a": 7.512, "b": 4.371, "c": 7.233, "beta": 118.98}, "sites": [["Ti", "4i", 0.2591, 0, 0.8402], ["Ir", "2a", 0, 0, 0], ["Ir", "4i", 0.4514, 0, 0.2515], ["Zn", "4i", 0.1869, 0, 0.4058]], "relaxed_in": "r²SCAN", "starting_structure": "a calculated one from the Alexandria database"}, "ground_state": {"method": "r²SCAN", "program": "our DFT code", "energy_above_hull_meV_per_atom": 95, "magnetic_order": "none"}, "run_times": {"this_property": ["Our DFT code, r²SCAN single point with Bader charges (7 atoms, 960 k-points): 29 s on 16 vCPUs (Intel Xeon)."]}}